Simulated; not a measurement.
{"material": "Ti₅Te₄ on Si(001)", "family": "metallic compounds on silicon and germanium", "design": {"semiconductor": "Si", "face": "(001)", "contact": "Ti5Te4"}, "name": "Ti₅Te₄ on Si(001)", "semiconductor": "Si", "semiconductor_face": "(001)", "contact": "Ti5Te4", "contact_structure": "relaxed from COD 2310397", "contact_space_group": "I4/m", "spin": "none, so any magnetic order is left out", "terminating_element": null, "segregated_element": null, "method": "Periodic cells of alternating semiconductor and contact, each with two interfaces and its own orientation of the contact, which takes the strain. The learned potential PET-MAD chose each cell's endings and arrangement. Our DFT code then relaxed all but the semiconductor's middle in r²SCAN (PAW, 480 eV). A barrier joins r²SCAN's Fermi level to the bulk's HSE06 band edges through the electrostatic potential in that middle, with spin–orbit coupling in the valence edge. It and the interface energy are means of the cell's two interfaces. The interface energy is against the bulk semiconductor and the strained contact, whose strain energy is the learned potential's, at the chemical potentials given, which are in the middle of any range that is left free, and against the pure element for any added atoms. That with no reservoir has each cell at the potentials that favour it least, of those that the two crystals allow. A relaxation has settled once its forces are under 0.12 eV/Å and the next step promises under 0.03 eV, or once they are under 0.35 eV/Å and two steps have gained under 0.03 eV.", "check_against_measurements": {"summary": "This method failed its comparison with measurements on such contacts. Against published barriers of 12 compound contacts on Si and Ge, half of them sputtered nitrides and most with one reading, it was 0.30 eV off (root mean square). The difference between two contacts was 0.36 eV off, which is worse than the 0.26 eV of predicting none, and had the right sign in only 7 of 18 pairs that differ by 0.2 eV or more. Three of the nitrides, including the worst miss, had an amorphous layer at the interface, which the calculation lacks, but it fails without them too. SiGe and interface energies are unchecked. So these values are this method's, and aren't known to be a real contact's.", "properties": {}}, "notes": ["every interface is clean and at 0 K; the search lets the outer 3 to 4 Å of each crystal mix, which for a reactive metal can take up most or all of the contact, as that may be only 11 Å thick", "the search is short and can miss the lowest arrangement, and the barriers have no image lowering or band bending", "the k-mesh is shifted to leave out the zone's centre, so states at a band's very edge aren't sampled; a negative barrier means that the Fermi level lies in the band, and its size is rough", "VASP supplied the band edges' small steps from the k-mesh to the true extrema, and the spin–orbit shift"], "caution": "Some of these results are doubtful; see the notes after them.", "electron_barrier_eV": 0.39, "hole_barrier_eV": 0.73, "hse06_band_gap_eV": 1.12, "interface_energy_J_per_m2": 0.92, "interface_energy_with_no_reservoir_J_per_m2": 1.16, "values_are": "means over the cells", "cells_without_a_result": 0, "barrier_standard_error_eV": 0.15, "barrier_standard_error_is": "from the difference between a cell's two interfaces", "chemical_potentials_against_the_elements_eV": {"Si": 0.0, "Ti": -0.7, "Te": -0.87}, "cells": [{"contact_face": "(101)", "contact_strains_percent": [6.8, 0.2], "area_angstrom2": 59.2, "formula": "Si69Te14Ti20", "electron_barrier_eV": 0.39, "hole_barrier_eV": 0.73, "interface_energy_J_per_m2": 0.92, "rough_electron_barriers_at_the_semiconductors_upper_and_lower_faces_from_the_field_in_its_middle_eV": [0.24, 0.54], "depth_of_the_deepest_atom_whose_bonding_differs_from_the_bulks_angstrom": 4.2, "k_mesh": [4, 4, 1], "largest_force_eV_per_angstrom": 0.071, "relaxation_settled": true, "thickest_mixed_layer_angstrom": 1.9, "contact_atoms": 34, "contact_atoms_over_3.6_angstrom_from_the_semiconductors": 18, "structure_from_the_learned_potential": {"lattice_angstrom": [[7.693, 0.0, 0.0], [0.0, 7.693, 0.0], [-3.517, 1.53, 36.044]], "species": ["Te", "Ti", "Te", "Te", "Ti", "Ti", "Te", "Ti", "Si", "Ti", "Si", "Si", "Si", "Si", "Si", "Si", "Si", "Si", "Si", "Si", "Si", "Si", "Si", "Si", "Si", "Si", "Si", "Si", "Si", "Si", "Si", "Si", "Si", "Si", "Si", "Si", "Si", "Si", "Si", "Si", "Si", "Si", "Si", "Si", "Si", "Si", "Si", "Si", "Si", "Si", "Si", "Si", "Si", "Si", "Si", "Si", "Si", "Si", "Si", "Si", "Si", "Si", "Si", "Si", "Si", "Si", "Si", "Si", "Si", "Si", "Si", "Si", "Si", "Si", "Ti", "Si", "Si", "Si", "Ti", "Si", "Te", "Ti", "Ti", "Ti", "Te", "Te", "Ti", "Te", "Te", "Ti", "Ti", "Ti", "Ti", "Te", "Te", "Ti", "Te", "Te", "Ti", "Ti", "Ti", "Ti", "Te"], "cartesian_positions_angstrom": [[3.68, 3.176, -15.538], [5.113, 0.649, -15.436], [6.67, 5.95, -14.937], [2.693, 6.974, -14.398], [0.265, 0.662, -14.132], [6.06, 3.313, -13.924], [1.13, 3.333, -13.206], [3.532, 1.743, -13.071], [5.89, 1.08, -12.878], [4.868, 6.55, -12.85], [4.657, 3.863, -11.747], [0.568, 0.05, -11.571], [7.117, 3.758, -11.308], [3.042, 0.038, -11.273], [3.945, 5.748, -10.309], [7.695, 5.811, -10.27], [3.828, 2.027, -10.246], [7.673, 1.828, -10.1], [1.956, 5.707, -8.934], [5.804, 5.814, -8.85], [1.934, 2.042, -8.824], [5.725, 1.844, -8.82], [1.955, 7.697, -7.576], [5.77, 3.838, -7.524], [1.926, 3.896, -7.43], [5.746, 7.672, -7.426], [3.868, 3.855, -6.118], [3.814, -0.01, -6.115], [-0.017, 3.854, -6.12], [0.032, -0.002, -6.147], [3.846, 5.77, -4.76], [3.846, 1.923, -4.76], [0.0, 5.77, -4.76], [0.0, 1.923, -4.76], [5.77, 1.923, -3.4], [5.77, 5.77, -3.4], [1.923, 1.923, -3.4], [1.923, 5.77, -3.4], [5.77, 3.846, -2.04], [5.77, 7.693, -2.04], [1.923, 3.846, -2.04], [1.923, 7.693, -2.04], [0.0, 0.0, -0.68], [0.0, 3.846, -0.68], [3.846, 0.0, -0.68], [3.846, 3.846, -0.68], [0.0, 1.923, 0.68], [0.0, 5.77, 0.68], [3.846, 1.923, 0.68], [3.846, 5.77, 0.68], [1.923, 5.77, 2.04], [1.923, 1.923, 2.04], [5.77, 5.77, 2.04], [5.77, 1.923, 2.04], [1.923, 7.693, 3.4], [1.923, 3.846, 3.4], [5.77, 7.693, 3.4], [5.77, 3.846, 3.4], [3.846, 3.846, 4.76], [3.846, 0.0, 4.76], [0.0, 3.846, 4.76], [0.0, 0.0, 4.76], [3.839, 5.769, 6.138], [3.84, 1.925, 6.131], [7.682, 5.788, 6.142], [7.726, 1.908, 6.067], [5.82, 1.901, 7.393], [1.914, 5.816, 7.501], [5.758, 5.833, 7.506], [1.899, 1.922, 7.497], [5.805, 3.842, 8.736], [1.717, 3.895, 8.862], [1.864, 7.713, 8.934], [5.739, 0.05, 8.93], [7.655, 1.774, 9.331], [3.724, 3.323, 9.831], [3.838, 0.75, 10.12], [7.567, 4.153, 10.43], [5.672, 2.541, 11.085], [6.802, 0.173, 11.199], [3.984, 5.627, 11.332], [1.66, 7.264, 11.501], [6.498, 5.632, 12.461], [4.589, 0.544, 12.682], [2.057, 1.904, 12.853], [5.855, 2.943, 13.708], [7.414, 0.508, 13.883], [1.247, 5.689, 13.904], [5.081, 6.617, 14.812], [0.678, 3.073, 14.976], [2.505, 0.267, 15.048], [5.619, 1.43, 15.976], [7.501, 6.408, 16.225], [3.09, 2.698, 16.291], [6.726, 3.826, 17.065], [0.664, 1.342, 17.271], [2.298, 6.552, 17.464], [5.972, 7.587, 18.277], [1.549, 3.936, 18.223], [3.427, 1.185, 18.642], [6.531, 2.4, 19.417], [0.732, 7.322, 19.634], [3.956, 3.724, 19.685]]}, "structure_relaxed_in_r2scan": {"lattice_angstrom": [[7.693, 0.0, 0.0], [0.0, 7.693, 0.0], [-3.435, 1.547, 36.141]], "species": ["Te", "Ti", "Te", "Te", "Ti", "Ti", "Te", "Ti", "Si", "Ti", "Si", "Si", "Si", "Si", "Si", "Si", "Si", "Si", "Si", "Si", "Si", "Si", "Si", "Si", "Si", "Si", "Si", "Si", "Si", "Si", "Si", "Si", "Si", "Si", "Si", "Si", "Si", "Si", "Si", "Si", "Si", "Si", "Si", "Si", "Si", "Si", "Si", "Si", "Si", "Si", "Si", "Si", "Si", "Si", "Si", "Si", "Si", "Si", "Si", "Si", "Si", "Si", "Si", "Si", "Si", "Si", "Si", "Si", "Si", "Si", "Si", "Si", "Si", "Si", "Ti", "Si", "Si", "Si", "Ti", "Si", "Te", "Ti", "Ti", "Ti", "Te", "Te", "Ti", "Te", "Te", "Ti", "Ti", "Ti", "Ti", "Te", "Te", "Ti", "Te", "Te", "Ti", "Ti", "Ti", "Ti", "Te"], "cartesian_positions_angstrom": [[3.671, 3.182, -15.566], [5.065, 0.667, -15.342], [6.609, 5.936, -14.965], [2.615, 6.981, -14.391], [0.224, 0.643, -14.166], [6.054, 3.227, -13.94], [1.116, 3.328, -13.256], [3.543, 1.752, -13.091], [5.925, 1.013, -12.787], [4.808, 6.521, -12.881], [4.708, 3.846, -11.775], [0.577, 0.057, -11.588], [7.145, 3.751, -11.314], [3.062, 0.03, -11.259], [3.943, 5.737, -10.302], [7.707, 5.816, -10.286], [3.848, 2.038, -10.259], [7.687, 1.824, -10.099], [1.961, 5.706, -8.935], [5.817, 5.82, -8.86], [1.952, 2.038, -8.826], [5.735, 1.846, -8.821], [1.955, 7.693, -7.578], [5.773, 3.842, -7.533], [1.93, 3.894, -7.43], [5.746, 7.672, -7.426], [3.873, 3.856, -6.121], [3.814, -0.012, -6.115], [-0.02, 3.854, -6.122], [0.035, -0.002, -6.148], [3.846, 5.77, -4.76], [3.846, 1.923, -4.76], [0.0, 5.77, -4.76], [0.0, 1.923, -4.76], [5.77, 1.923, -3.4], [5.77, 5.77, -3.4], [1.923, 1.923, -3.4], [1.923, 5.77, -3.4], [5.77, 3.846, -2.04], [5.77, 7.693, -2.04], [1.923, 3.846, -2.04], [1.923, 7.693, -2.04], [0.0, 0.0, -0.68], [0.0, 3.846, -0.68], [3.846, 0.0, -0.68], [3.846, 3.846, -0.68], [0.0, 1.923, 0.68], [0.0, 5.77, 0.68], [3.846, 1.923, 0.68], [3.846, 5.77, 0.68], [1.923, 5.77, 2.04], [1.923, 1.923, 2.04], [5.77, 5.77, 2.04], [5.77, 1.923, 2.04], [1.923, 7.693, 3.4], [1.923, 3.846, 3.4], [5.77, 7.693, 3.4], [5.77, 3.846, 3.4], [3.846, 3.846, 4.76], [3.846, 0.0, 4.76], [0.0, 3.846, 4.76], [0.0, 0.0, 4.76], [3.85, 5.775, 6.134], [3.812, 1.922, 6.121], [7.7, 5.789, 6.139], [7.717, 1.902, 6.09], [5.773, 1.914, 7.393], [1.934, 5.844, 7.51], [5.771, 5.84, 7.495], [1.915, 1.929, 7.525], [5.814, 3.852, 8.744], [1.723, 3.947, 8.9], [1.864, 7.729, 8.957], [5.733, 0.04, 8.93], [7.608, 1.854, 9.269], [3.752, 3.169, 9.653], [3.864, 0.803, 10.141], [7.614, 4.244, 10.476], [5.655, 2.861, 11.195], [6.77, 0.343, 11.167], [3.957, 5.595, 11.441], [1.631, 7.233, 11.495], [6.496, 5.758, 12.464], [4.575, 0.522, 12.695], [2.038, 1.861, 12.868], [5.833, 2.876, 13.806], [7.411, 0.462, 13.869], [1.214, 5.66, 13.969], [5.068, 6.621, 14.851], [0.706, 2.966, 15.037], [2.512, 0.235, 15.077], [5.593, 1.404, 16.06], [7.468, 6.492, 16.303], [3.102, 2.636, 16.356], [6.75, 3.816, 17.121], [0.662, 1.317, 17.329], [2.281, 6.538, 17.523], [5.959, 7.604, 18.369], [1.571, 3.838, 18.282], [3.445, 1.169, 18.717], [6.549, 2.414, 19.516], [0.734, 7.428, 19.698], [3.986, 3.713, 19.754]]}}], "notes_on_the_results": {"notes": ["in its cell the two crystals have mixed, so the interface isn't abrupt: the barrier there is that of the mixed layer found, and not of the contact's own crystal and face, and the interface energy includes the heat of that reaction, as far as this thin cell and short search let it go", "the search could add or remove atoms at the chemical potentials given, as if from a reservoir, and the interface energy includes what that gained; had the two crystals been their only source, with pure elements left over, the same cells would give 1.16 J/m², or less if those elements reacted in turn"]}, "run_times": ["structure search with the learned potential PET-MAD (103 atoms): 495 s on 16 vCPUs (AMD EPYC).", "r²SCAN relaxation in our DFT code (103 atoms): 73 s on 16 vCPUs (AMD EPYC).", "r²SCAN single point in our DFT code (103 atoms): 279 s on 16 vCPUs (AMD EPYC)."]}